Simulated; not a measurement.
{"formula": "Hf2O(PO4)2", "space_group": "Cmce", "property": "vacancy", "of": {"defect": "P vacancy", "charge": 0}, "method": {"name": "r²SCAN supercell, relaxed in a fixed cell", "program": "dft", "known_error": "In 25 pure metals the vacancy's energy was 0.3 eV from the measured one on average and up to 1.1 eV off, and five vacancies other than O's in compounds with a gap were 0.2 to 1.1 eV too low; no alloy or metallic compound was checked, and of magnetic compounds only two oxides, whose O vacancies were 0.3 and 0.9 eV too high."}, "notes": ["It is in a supercell of 104 atoms that repeats every 10.9 Å.", "In the compound the chemical potential of P is at most its element's, and wherever it is lower, the vacancy costs less by as much.", "Only the neutral defect was calculated, though in a crystal with a gap a charged one may cost less.", "The values leave out spin–orbit coupling.", "The remaining notes are on the crystal's structure and ground state.", "The gap in r²SCAN is typically 20 to 30% too narrow, by our tests."], "values": {"formation_energy_with_its_atom_put_in_its_element_eV": 12.69, "the_same_with_no_atom_moved_eV": 17.36, "element_as": "black P (space group Cmce; measured enthalpies usually start from red P or else from white P, which lies higher)", "change_of_net_moment_muB": 1.0}, "structure": {"cell": {"a": 6.61, "b": 8.661, "c": 11.864}, "sites": [["Hf", "8f", 0, 0.2059, 0.0621], ["P", "8f", 0, 0.1066, 0.3527], ["O", "4a", 0, 0, 0], ["O", "8f", 0, 0.0639, 0.6229], ["O", "8f", 0, 0.1383, 0.228], ["O", "16g", 0.1761, 0.1913, 0.415]], "relaxed_in": "r²SCAN", "starting_structure": "a calculated one from the Materials Cloud three-dimensional crystals database, as copied in the data set Massive Atomic Diversity"}, "ground_state": {"method": "r²SCAN", "program": "dft", "energy_above_hull_meV_per_atom": 5, "magnetic_order": "none"}, "notes_on_the_results": {"notes": ["Relaxing moves the nearest atoms: 4 O by between 0.06 Å inwards and 0.11 Å outwards. That counts only the distance from the site, and the whole move is up to 2.91 Å. The distances that shorten by 0.4 Å or more, to under 3.6 Å, are 2 O–O from 2.54 to 1.34 Å, 2 Hf–O from 4.36 to 3.15 Å, 1 O–P from 6.09 to 3.51 Å, 1 O–P from 5.53 to 3.53 Å, 1 O–O from 5.21 to 2.94 Å, 1 O–O from 5.32 to 3.13 Å and 5 more, which may include new bonds.", "The crystal's gap in r²SCAN is 5.55 eV, and the vacancy leaves 2.0 electrons in it, about 0.5 eV above the valence band, and 1.0 electrons in it, about 0.9 eV above the valence band, and 1.0 empty states in it, about 2.7 eV above the valence band. Further empty levels lie down to about 0.1 eV under the conduction band, and further filled levels lie up to about 0.1 eV above the valence band.", "A learned potential (PET-OMat) gave DFT its first guess. It also pushed the atoms around this vacancy to look for other minima, and the lowest that it reached in that way led DFT to a higher form. Nine further starting structures for DFT had a new bond or two between the vacancy's anions, or one anion moved into the empty site. One of the second kind gave the lowest form. Also relaxed: the same site from a pushed guess, 0.04 eV higher (its largest move is O's 1.94 Å, its shortest new contact is O–O at 1.29 Å and its highest filled level lies about 0.6 eV above the valence band); the same site from a starting structure with an anion in the empty site, 0.11 eV higher (its largest move is O's 1.74 Å, its shortest new contact is O–O at 1.28 Å and its highest filled level lies about 0.6 eV above the valence band); the same site from its first guess, 0.79 eV higher (its largest move is O's 1.43 Å, its shortest new contact is O–O at 1.23 Å and its highest filled level lies about 0.7 eV above the valence band); the same site from the undistorted crystal, 1.23 eV higher; the same site from a starting structure with bonded anions, 1.38 eV higher; the same site from a starting structure with bonded anions, 1.52 eV higher.", "The remaining notes are on the crystal's structure and ground state.", "The crystal lies 5 meV per atom above another structure of this formula, one from the Materials Project in space group C2/m."]}, "run_times": {"this_property": ["The learned potential PET-OMat, relaxations of a supercell with a vacancy (103 atoms, 1 defect position): 5.2 min on 16 vCPUs (AMD EPYC).", "r²SCAN relaxation in a fixed cell, 25 runs (8 k-points): from 53 s (104 atoms, 6 steps) to 4.0 min (103 atoms, spin-polarised, 12 steps) on 16 vCPUs (AMD EPYC), summing to 56 min.", "r²SCAN single point, 29 runs (103 atoms, spin-polarised): from 45 s to 3.4 min (both of those: 8 k-points) on 16 vCPUs (AMD EPYC), summing to 39 min.", "r²SCAN single point, 2 runs (26 atoms): 16 s (32 k-points) and 23 s (64 k-points) on 4 vCPUs (AMD EPYC).", "Together these used 27 vCPU-hours.", "Its runs, timed or not, include those on the perfect crystal, but not any shared ones behind its element's energy."]}}